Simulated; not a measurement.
{"series": "A free film of tetragonal (P4₂/nmc) HfO2 with (101) faces, at its crystal's own lattice, with 4 × (O replaced by 2 F) on each face of the cell", "what_changes": "the thickness", "about": "These values are gathered from the members' own records, and the series may have further members that aren't given here. A pair of members is compared in the methods that have both. The methods disagree on it if two put it in opposite orders, each by more than any stated margin, and it's otherwise too close to tell if one is within that margin. Signs are counted likewise. A percentage is null where the mean size is within the margin. Agreement between methods doesn't show that they're right.", "quantities": [{"quantity": "the mean surface energy of its two faces, against free HF and H2O at 0 K, in J/m²", "methods_and_checks": ["Single points, in VASP unless another code is named, on r²SCAN+rVV10 structures that the learned potential PET-MAD searched, at 0 K with static nuclei. One-shot HSE06 is HSE06's energy and levels on r²SCAN+rVV10's orbitals, without self-consistency. It hasn't been checked against measurements. A search with twice the effort, from another seed, found a lower form, by over 0.02 J/m², in 3 of 34 films with an ending or moved ions that keep their phase. The largest gain was 0.09 J/m², or 8% of their mean surface energy. The records give the forms so found, but a film with no such start may have missed as much."], "members": [{"member": "2 layers", "note": "It has left its phase, as it was cut."}, {"member": "3 layers", "note": "A film that we count as having left this phase is 0.07 J/m² lower in r²SCAN+rVV10. It was cut through a plane of cations, which left at least one face grooved or stepped, with its outer plane only partly filled. Its layers here are equal groups of cations in order of their heights as cut, and one may span two planes. It's so thin that our marks say little about its phase. It lies on another cut of the crystal than the one that breaks the fewest bonds, on which it ended higher or left its phase. Like films may lie on either cut, and a difference between them can be mainly due to that. The bare film that its change counts from lies on another cut of the crystal, so that change includes rearranging the film from one cut to the other. The bare film that its change counts from is only metastable, 0.05 J/m² over one that has left the phase, in r²SCAN+rVV10.", "r²SCAN+rVV10": -1.095, "r²SCAN": -1.293, "PBEsol": -1.05, "LDA": -1.144, "one-shot HSE06": -1.175, "HSE06": -1.179}, {"member": "5 layers", "note": "A film that we count as having left this phase is 0.17 J/m² lower in r²SCAN+rVV10. Any faces with which it leaves its phase are passed over, so its faces needn't be those that it has at other thicknesses. It was cut through a plane of cations, which left at least one face grooved or stepped, with its outer plane only partly filled. Its layers here are equal groups of cations in order of their heights as cut, and one may span two planes. It lies on another cut of the crystal than the one that breaks the fewest bonds, on which it ended higher or left its phase. Like films may lie on either cut, and a difference between them can be mainly due to that. The bare film that its change counts from lies on another cut of the crystal, so that change includes rearranging the film from one cut to the other. The bare film that its change counts from is only metastable, 0.09 J/m² over one that has left the phase, in r²SCAN+rVV10.", "r²SCAN+rVV10": -1.041, "r²SCAN": -1.243, "PBEsol": -1.004, "LDA": -1.112, "one-shot HSE06": -1.127}, {"member": "8 layers", "note": "A film that we count as having left this phase is 0.23 J/m² lower in r²SCAN+rVV10. Any faces with which it leaves its phase are passed over, so its faces needn't be those that it has at other thicknesses. It was cut through a plane of cations, which left at least one face grooved or stepped, with its outer plane only partly filled. Its layers here are equal groups of cations in order of their heights as cut, and one may span two planes. It lies on another cut of the crystal than the one that breaks the fewest bonds, on which it ended higher or left its phase. Like films may lie on either cut, and a difference between them can be mainly due to that. The bare film that its change counts from lies on another cut of the crystal, so that change includes rearranging the film from one cut to the other.", "r²SCAN+rVV10": -1.035, "r²SCAN": -1.234, "PBEsol": -1.0, "LDA": -1.111, "one-shot HSE06": -1.118}], "agreement": {"margin": 0.02, "all methods": {"on_each_member's_sign": {"agree": 3, "disagree": 0}, "on_each_pair's_order": {"agree": 2, "disagree": 0, "too_close_to_tell": 1}}, "r²SCAN against r²SCAN+rVV10": {"on_each_member's_sign": {"agree": 3, "disagree": 0}, "on_each_pair's_order": {"agree": 2, "disagree": 0, "too_close_to_tell": 1}, "mean_difference": -0.2, "mean_absolute_difference_as_percent_of_the_mean_size": 18.9, "mean_absolute_difference_in_changes_between_members_as_percent_of_their_mean_size": 6.7}, "PBEsol against r²SCAN+rVV10": {"on_each_member's_sign": {"agree": 3, "disagree": 0}, "on_each_pair's_order": {"agree": 2, "disagree": 0, "too_close_to_tell": 1}, "mean_difference": 0.039, "mean_absolute_difference_as_percent_of_the_mean_size": 3.7, "mean_absolute_difference_in_changes_between_members_as_percent_of_their_mean_size": 16.7}, "LDA against r²SCAN+rVV10": {"on_each_member's_sign": {"agree": 3, "disagree": 0}, "on_each_pair's_order": {"agree": 2, "disagree": 0, "too_close_to_tell": 1}, "mean_difference": -0.0653, "mean_absolute_difference_as_percent_of_the_mean_size": 6.2, "mean_absolute_difference_in_changes_between_members_as_percent_of_their_mean_size": 45.0}, "one-shot HSE06 against r²SCAN+rVV10": {"on_each_member's_sign": {"agree": 3, "disagree": 0}, "on_each_pair's_order": {"agree": 2, "disagree": 0, "too_close_to_tell": 1}, "mean_difference": -0.083, "mean_absolute_difference_as_percent_of_the_mean_size": 7.9, "mean_absolute_difference_in_changes_between_members_as_percent_of_their_mean_size": 10.0}}}, {"quantity": "the film's energy over the compound's usual crystal, against free HF and H2O at 0 K, in meV per cation", "methods_and_checks": ["Single points, in VASP unless another code is named, on r²SCAN+rVV10 structures that the learned potential PET-MAD searched, at 0 K with static nuclei. One-shot HSE06 is HSE06's energy and levels on r²SCAN+rVV10's orbitals, without self-consistency. It hasn't been checked against measurements. A search with twice the effort, from another seed, found a lower form, by over 0.02 J/m², in 3 of 34 films with an ending or moved ions that keep their phase. The largest gain was 0.09 J/m², or 8% of their mean surface energy. The records give the forms so found, but a film with no such start may have missed as much."], "members": [{"member": "2 layers", "note": "It has left its phase, as it was cut.", "r²SCAN+rVV10": -759.0, "r²SCAN": -859.8, "PBEsol": -673.2, "LDA": -794.5, "one-shot HSE06": -746.8, "HSE06": -750.9}, {"member": "3 layers", "note": "A film that we count as having left this phase is 0.07 J/m² lower in r²SCAN+rVV10. It was cut through a plane of cations, which left at least one face grooved or stepped, with its outer plane only partly filled. Its layers here are equal groups of cations in order of their heights as cut, and one may span two planes. It's so thin that our marks say little about its phase. It lies on another cut of the crystal than the one that breaks the fewest bonds, on which it ended higher or left its phase. Like films may lie on either cut, and a difference between them can be mainly due to that. The bare film that its change counts from lies on another cut of the crystal, so that change includes rearranging the film from one cut to the other. The bare film that its change counts from is only metastable, 0.05 J/m² over one that has left the phase, in r²SCAN+rVV10.", "r²SCAN+rVV10": -381.6, "r²SCAN": -453.9, "PBEsol": -353.5, "LDA": -417.4, "one-shot HSE06": -391.0, "HSE06": -393.8}, {"member": "5 layers", "note": "A film that we count as having left this phase is 0.17 J/m² lower in r²SCAN+rVV10. Any faces with which it leaves its phase are passed over, so its faces needn't be those that it has at other thicknesses. It was cut through a plane of cations, which left at least one face grooved or stepped, with its outer plane only partly filled. Its layers here are equal groups of cations in order of their heights as cut, and one may span two planes. It lies on another cut of the crystal than the one that breaks the fewest bonds, on which it ended higher or left its phase. Like films may lie on either cut, and a difference between them can be mainly due to that. The bare film that its change counts from lies on another cut of the crystal, so that change includes rearranging the film from one cut to the other. The bare film that its change counts from is only metastable, 0.09 J/m² over one that has left the phase, in r²SCAN+rVV10.", "r²SCAN+rVV10": -162.8, "r²SCAN": -199.3, "PBEsol": -145.3, "LDA": -195.7, "one-shot HSE06": -159.0}, {"member": "8 layers", "note": "A film that we count as having left this phase is 0.23 J/m² lower in r²SCAN+rVV10. Any faces with which it leaves its phase are passed over, so its faces needn't be those that it has at other thicknesses. It was cut through a plane of cations, which left at least one face grooved or stepped, with its outer plane only partly filled. Its layers here are equal groups of cations in order of their heights as cut, and one may span two planes. It lies on another cut of the crystal than the one that breaks the fewest bonds, on which it ended higher or left its phase. Like films may lie on either cut, and a difference between them can be mainly due to that. The bare film that its change counts from lies on another cut of the crystal, so that change includes rearranging the film from one cut to the other.", "r²SCAN+rVV10": -52.8, "r²SCAN": -67.7, "PBEsol": -39.5, "LDA": -79.2, "one-shot HSE06": -39.5}], "agreement": {"margin": 3.0, "all methods": {"on_each_member's_sign": {"agree": 4, "disagree": 0}, "on_each_pair's_order": {"agree": 6, "disagree": 0}}, "r²SCAN against r²SCAN+rVV10": {"on_each_member's_sign": {"agree": 4, "disagree": 0}, "on_each_pair's_order": {"agree": 6, "disagree": 0}, "mean_difference": -56.1, "mean_absolute_difference_as_percent_of_the_mean_size": 16.6, "mean_absolute_difference_in_changes_between_members_as_percent_of_their_mean_size": 12.6}, "PBEsol against r²SCAN+rVV10": {"on_each_member's_sign": {"agree": 4, "disagree": 0}, "on_each_pair's_order": {"agree": 6, "disagree": 0}, "mean_difference": 36.2, "mean_absolute_difference_as_percent_of_the_mean_size": 10.7, "mean_absolute_difference_in_changes_between_members_as_percent_of_their_mean_size": 9.8}, "LDA against r²SCAN+rVV10": {"on_each_member's_sign": {"agree": 4, "disagree": 0}, "on_each_pair's_order": {"agree": 6, "disagree": 0}, "mean_difference": -32.6, "mean_absolute_difference_as_percent_of_the_mean_size": 9.6, "mean_absolute_difference_in_changes_between_members_as_percent_of_their_mean_size": 1.3}, "one-shot HSE06 against r²SCAN+rVV10": {"on_each_member's_sign": {"agree": 4, "disagree": 0}, "on_each_pair's_order": {"agree": 6, "disagree": 0}, "mean_difference": 4.98, "mean_absolute_difference_as_percent_of_the_mean_size": 2.9, "mean_absolute_difference_in_changes_between_members_as_percent_of_their_mean_size": 3.3}, "HSE06 against r²SCAN+rVV10": {"on_each_member's_sign": {"agree": 2, "disagree": 0}, "on_each_pair's_order": {"agree": 1, "disagree": 0}, "mean_difference": -2.05, "mean_absolute_difference_as_percent_of_the_mean_size": 1.8, "mean_absolute_difference_in_changes_between_members_as_percent_of_their_mean_size": 5.4}}}, {"quantity": "the film's gap, in eV", "methods_and_checks": ["Single points, in VASP unless another code is named, on r²SCAN+rVV10 structures that the learned potential PET-MAD searched, at 0 K with static nuclei. One-shot HSE06 is HSE06's energy and levels on r²SCAN+rVV10's orbitals, without self-consistency. The crystals' ionisation energies in HSE06, one-shot or self-consistent, against 9 from photoemission on oxides and GaN: 7% off on average (our mark is 10%), and 3 are too large in size; the changes between them are 71% off (mark 50%), and 24 of 27 go the right way. This missed our marks. A search with twice the effort, from another seed, found a lower form, by over 0.02 J/m², in 3 of 34 films with an ending or moved ions that keep their phase. The largest gain was 0.09 J/m², or 8% of their mean surface energy. The records give the forms so found, but a film with no such start may have missed as much. One-shot gaps are wider than self-consistent ones by 10% in TiO2, 32% in CeO2, and within 5% of them in our other compounds that had both."], "members": [{"member": "2 layers", "note": "It has left its phase, as it was cut.", "r²SCAN+rVV10": 5.84, "one-shot HSE06": 7.19, "HSE06": 7.09}, {"member": "3 layers", "note": "A film that we count as having left this phase is 0.07 J/m² lower in r²SCAN+rVV10. It was cut through a plane of cations, which left at least one face grooved or stepped, with its outer plane only partly filled. Its layers here are equal groups of cations in order of their heights as cut, and one may span two planes. It's so thin that our marks say little about its phase. It lies on another cut of the crystal than the one that breaks the fewest bonds, on which it ended higher or left its phase. Like films may lie on either cut, and a difference between them can be mainly due to that. The bare film that its change counts from lies on another cut of the crystal, so that change includes rearranging the film from one cut to the other. The bare film that its change counts from is only metastable, 0.05 J/m² over one that has left the phase, in r²SCAN+rVV10.", "r²SCAN+rVV10": 5.56, "one-shot HSE06": 6.85, "HSE06": 6.74}, {"member": "5 layers", "note": "A film that we count as having left this phase is 0.17 J/m² lower in r²SCAN+rVV10. Any faces with which it leaves its phase are passed over, so its faces needn't be those that it has at other thicknesses. It was cut through a plane of cations, which left at least one face grooved or stepped, with its outer plane only partly filled. Its layers here are equal groups of cations in order of their heights as cut, and one may span two planes. It lies on another cut of the crystal than the one that breaks the fewest bonds, on which it ended higher or left its phase. Like films may lie on either cut, and a difference between them can be mainly due to that. The bare film that its change counts from lies on another cut of the crystal, so that change includes rearranging the film from one cut to the other. The bare film that its change counts from is only metastable, 0.09 J/m² over one that has left the phase, in r²SCAN+rVV10.", "r²SCAN+rVV10": 5.36, "one-shot HSE06": 6.58}, {"member": "8 layers", "note": "A film that we count as having left this phase is 0.23 J/m² lower in r²SCAN+rVV10. Any faces with which it leaves its phase are passed over, so its faces needn't be those that it has at other thicknesses. It was cut through a plane of cations, which left at least one face grooved or stepped, with its outer plane only partly filled. Its layers here are equal groups of cations in order of their heights as cut, and one may span two planes. It lies on another cut of the crystal than the one that breaks the fewest bonds, on which it ended higher or left its phase. Like films may lie on either cut, and a difference between them can be mainly due to that. The bare film that its change counts from lies on another cut of the crystal, so that change includes rearranging the film from one cut to the other.", "r²SCAN+rVV10": 5.23, "one-shot HSE06": 6.42}], "agreement": {"margin": 0.05, "all methods": {"on_each_member's_sign": {"agree": 4, "disagree": 0}, "on_each_pair's_order": {"agree": 6, "disagree": 0}}, "one-shot HSE06 against r²SCAN+rVV10": {"on_each_member's_sign": {"agree": 4, "disagree": 0}, "on_each_pair's_order": {"agree": 6, "disagree": 0}, "mean_difference": 1.26, "mean_absolute_difference_as_percent_of_the_mean_size": 23.0, "mean_absolute_difference_in_changes_between_members_as_percent_of_their_mean_size": 27.1}, "HSE06 against r²SCAN+rVV10": {"on_each_member's_sign": {"agree": 2, "disagree": 0}, "on_each_pair's_order": {"agree": 1, "disagree": 0}, "mean_difference": 1.22, "mean_absolute_difference_as_percent_of_the_mean_size": 21.3, "mean_absolute_difference_in_changes_between_members_as_percent_of_their_mean_size": 25.0}}}, {"quantity": "the crystal's ionisation energy through the film's faces, as their mean, in eV", "methods_and_checks": ["Single points, in VASP unless another code is named, on r²SCAN+rVV10 structures that the learned potential PET-MAD searched, at 0 K with static nuclei. One-shot HSE06 is HSE06's energy and levels on r²SCAN+rVV10's orbitals, without self-consistency. The crystals' ionisation energies in HSE06, one-shot or self-consistent, against 9 from photoemission on oxides and GaN: 7% off on average (our mark is 10%), and 3 are too large in size; the changes between them are 71% off (mark 50%), and 24 of 27 go the right way. This missed our marks. A search with twice the effort, from another seed, found a lower form, by over 0.02 J/m², in 3 of 34 films with an ending or moved ions that keep their phase. The largest gain was 0.09 J/m², or 8% of their mean surface energy. The records give the forms so found, but a film with no such start may have missed as much. One-shot gaps are wider than self-consistent ones by 10% in TiO2, 32% in CeO2, and within 5% of them in our other compounds that had both."], "members": [{"member": "2 layers", "note": "It has left its phase, as it was cut."}, {"member": "3 layers", "note": "A film that we count as having left this phase is 0.07 J/m² lower in r²SCAN+rVV10. It was cut through a plane of cations, which left at least one face grooved or stepped, with its outer plane only partly filled. Its layers here are equal groups of cations in order of their heights as cut, and one may span two planes. It's so thin that our marks say little about its phase. It lies on another cut of the crystal than the one that breaks the fewest bonds, on which it ended higher or left its phase. Like films may lie on either cut, and a difference between them can be mainly due to that. The bare film that its change counts from lies on another cut of the crystal, so that change includes rearranging the film from one cut to the other. The bare film that its change counts from is only metastable, 0.05 J/m² over one that has left the phase, in r²SCAN+rVV10.", "r²SCAN+rVV10": 9.09, "one-shot HSE06": 9.8, "HSE06": 9.94}, {"member": "5 layers", "note": "A film that we count as having left this phase is 0.17 J/m² lower in r²SCAN+rVV10. Any faces with which it leaves its phase are passed over, so its faces needn't be those that it has at other thicknesses. It was cut through a plane of cations, which left at least one face grooved or stepped, with its outer plane only partly filled. Its layers here are equal groups of cations in order of their heights as cut, and one may span two planes. It lies on another cut of the crystal than the one that breaks the fewest bonds, on which it ended higher or left its phase. Like films may lie on either cut, and a difference between them can be mainly due to that. The bare film that its change counts from lies on another cut of the crystal, so that change includes rearranging the film from one cut to the other. The bare film that its change counts from is only metastable, 0.09 J/m² over one that has left the phase, in r²SCAN+rVV10.", "r²SCAN+rVV10": 9.12, "one-shot HSE06": 9.83}, {"member": "8 layers", "note": "A film that we count as having left this phase is 0.23 J/m² lower in r²SCAN+rVV10. Any faces with which it leaves its phase are passed over, so its faces needn't be those that it has at other thicknesses. It was cut through a plane of cations, which left at least one face grooved or stepped, with its outer plane only partly filled. Its layers here are equal groups of cations in order of their heights as cut, and one may span two planes. It lies on another cut of the crystal than the one that breaks the fewest bonds, on which it ended higher or left its phase. Like films may lie on either cut, and a difference between them can be mainly due to that. The bare film that its change counts from lies on another cut of the crystal, so that change includes rearranging the film from one cut to the other.", "r²SCAN+rVV10": 9.09, "one-shot HSE06": 9.8}], "agreement": {"margin": 0.05, "all methods": {"on_each_member's_sign": {"agree": 3, "disagree": 0}, "on_each_pair's_order": {"agree": 0, "disagree": 0, "too_close_to_tell": 3}}, "one-shot HSE06 against r²SCAN+rVV10": {"on_each_member's_sign": {"agree": 3, "disagree": 0}, "on_each_pair's_order": {"agree": 0, "disagree": 0, "too_close_to_tell": 3}, "mean_difference": 0.71, "mean_absolute_difference_as_percent_of_the_mean_size": 7.8, "mean_absolute_difference_in_changes_between_members_as_percent_of_their_mean_size": null}}}, {"quantity": "the energy of the change from the bare film, against free HF and H2O at 0 K, in eV for each (O replaced by 2 F)", "methods_and_checks": ["Single points, in VASP unless another code is named, on r²SCAN+rVV10 structures that the learned potential PET-MAD searched, at 0 K with static nuclei. One-shot HSE06 is HSE06's energy and levels on r²SCAN+rVV10's orbitals, without self-consistency. It hasn't been checked against measurements. A search with twice the effort, from another seed, found a lower form, by over 0.02 J/m², in 3 of 34 films with an ending or moved ions that keep their phase. The largest gain was 0.09 J/m², or 8% of their mean surface energy. The records give the forms so found, but a film with no such start may have missed as much."], "members": [{"member": "2 layers", "note": "It has left its phase, as it was cut.", "r²SCAN+rVV10": -1.918, "r²SCAN": -1.878, "PBEsol": -1.63, "LDA": -1.895, "one-shot HSE06": -1.698, "HSE06": -1.699}, {"member": "3 layers", "note": "A film that we count as having left this phase is 0.07 J/m² lower in r²SCAN+rVV10. It was cut through a plane of cations, which left at least one face grooved or stepped, with its outer plane only partly filled. Its layers here are equal groups of cations in order of their heights as cut, and one may span two planes. It's so thin that our marks say little about its phase. It lies on another cut of the crystal than the one that breaks the fewest bonds, on which it ended higher or left its phase. Like films may lie on either cut, and a difference between them can be mainly due to that. The bare film that its change counts from lies on another cut of the crystal, so that change includes rearranging the film from one cut to the other. The bare film that its change counts from is only metastable, 0.05 J/m² over one that has left the phase, in r²SCAN+rVV10.", "r²SCAN+rVV10": -1.84, "r²SCAN": -1.813, "PBEsol": -1.592, "LDA": -1.822, "one-shot HSE06": -1.652, "HSE06": -1.653}, {"member": "5 layers", "note": "A film that we count as having left this phase is 0.17 J/m² lower in r²SCAN+rVV10. Any faces with which it leaves its phase are passed over, so its faces needn't be those that it has at other thicknesses. It was cut through a plane of cations, which left at least one face grooved or stepped, with its outer plane only partly filled. Its layers here are equal groups of cations in order of their heights as cut, and one may span two planes. It lies on another cut of the crystal than the one that breaks the fewest bonds, on which it ended higher or left its phase. Like films may lie on either cut, and a difference between them can be mainly due to that. The bare film that its change counts from lies on another cut of the crystal, so that change includes rearranging the film from one cut to the other. The bare film that its change counts from is only metastable, 0.09 J/m² over one that has left the phase, in r²SCAN+rVV10.", "r²SCAN+rVV10": -1.812, "r²SCAN": -1.785, "PBEsol": -1.566, "LDA": -1.806, "one-shot HSE06": -1.625}, {"member": "8 layers", "note": "A film that we count as having left this phase is 0.23 J/m² lower in r²SCAN+rVV10. Any faces with which it leaves its phase are passed over, so its faces needn't be those that it has at other thicknesses. It was cut through a plane of cations, which left at least one face grooved or stepped, with its outer plane only partly filled. Its layers here are equal groups of cations in order of their heights as cut, and one may span two planes. It lies on another cut of the crystal than the one that breaks the fewest bonds, on which it ended higher or left its phase. Like films may lie on either cut, and a difference between them can be mainly due to that. The bare film that its change counts from lies on another cut of the crystal, so that change includes rearranging the film from one cut to the other.", "r²SCAN+rVV10": -1.809, "r²SCAN": -1.78, "PBEsol": -1.563, "LDA": -1.802, "one-shot HSE06": -1.618}], "agreement": {"margin": 0.03, "all methods": {"on_each_member's_sign": {"agree": 4, "disagree": 0}, "on_each_pair's_order": {"agree": 3, "disagree": 0, "too_close_to_tell": 3}}, "r²SCAN against r²SCAN+rVV10": {"on_each_member's_sign": {"agree": 4, "disagree": 0}, "on_each_pair's_order": {"agree": 4, "disagree": 0, "too_close_to_tell": 2}, "mean_difference": 0.0308, "mean_absolute_difference_as_percent_of_the_mean_size": 1.7, "mean_absolute_difference_in_changes_between_members_as_percent_of_their_mean_size": 11.5}, "PBEsol against r²SCAN+rVV10": {"on_each_member's_sign": {"agree": 4, "disagree": 0}, "on_each_pair's_order": {"agree": 3, "disagree": 0, "too_close_to_tell": 3}, "mean_difference": 0.257, "mean_absolute_difference_as_percent_of_the_mean_size": 13.9, "mean_absolute_difference_in_changes_between_members_as_percent_of_their_mean_size": 36.1}, "LDA against r²SCAN+rVV10": {"on_each_member's_sign": {"agree": 4, "disagree": 0}, "on_each_pair's_order": {"agree": 3, "disagree": 0, "too_close_to_tell": 3}, "mean_difference": 0.0135, "mean_absolute_difference_as_percent_of_the_mean_size": 0.7, "mean_absolute_difference_in_changes_between_members_as_percent_of_their_mean_size": 17.5}, "one-shot HSE06 against r²SCAN+rVV10": {"on_each_member's_sign": {"agree": 4, "disagree": 0}, "on_each_pair's_order": {"agree": 4, "disagree": 0, "too_close_to_tell": 2}, "mean_difference": 0.197, "mean_absolute_difference_as_percent_of_the_mean_size": 10.7, "mean_absolute_difference_in_changes_between_members_as_percent_of_their_mean_size": 28.7}, "HSE06 against r²SCAN+rVV10": {"on_each_member's_sign": {"agree": 2, "disagree": 0}, "on_each_pair's_order": {"agree": 1, "disagree": 0}, "mean_difference": 0.203, "mean_absolute_difference_as_percent_of_the_mean_size": 10.8, "mean_absolute_difference_in_changes_between_members_as_percent_of_their_mean_size": 41.0}}}, {"quantity": "the mean surface stress, in N/m", "methods_and_checks": ["Single points, in VASP unless another code is named, on r²SCAN+rVV10 structures that the learned potential PET-MAD searched, at 0 K with static nuclei. One-shot HSE06 is HSE06's energy and levels on r²SCAN+rVV10's orbitals, without self-consistency. It hasn't been checked against measurements. A search with twice the effort, from another seed, found a lower form, by over 0.02 J/m², in 3 of 34 films with an ending or moved ions that keep their phase. The largest gain was 0.09 J/m², or 8% of their mean surface energy. The records give the forms so found, but a film with no such start may have missed as much."], "members": [{"member": "2 layers", "note": "It has left its phase, as it was cut."}, {"member": "3 layers", "note": "A film that we count as having left this phase is 0.07 J/m² lower in r²SCAN+rVV10. It was cut through a plane of cations, which left at least one face grooved or stepped, with its outer plane only partly filled. Its layers here are equal groups of cations in order of their heights as cut, and one may span two planes. It's so thin that our marks say little about its phase. It lies on another cut of the crystal than the one that breaks the fewest bonds, on which it ended higher or left its phase. Like films may lie on either cut, and a difference between them can be mainly due to that. The bare film that its change counts from lies on another cut of the crystal, so that change includes rearranging the film from one cut to the other. The bare film that its change counts from is only metastable, 0.05 J/m² over one that has left the phase, in r²SCAN+rVV10.", "r²SCAN+rVV10": -1.45}, {"member": "5 layers", "note": "A film that we count as having left this phase is 0.17 J/m² lower in r²SCAN+rVV10. Any faces with which it leaves its phase are passed over, so its faces needn't be those that it has at other thicknesses. It was cut through a plane of cations, which left at least one face grooved or stepped, with its outer plane only partly filled. Its layers here are equal groups of cations in order of their heights as cut, and one may span two planes. It lies on another cut of the crystal than the one that breaks the fewest bonds, on which it ended higher or left its phase. Like films may lie on either cut, and a difference between them can be mainly due to that. The bare film that its change counts from lies on another cut of the crystal, so that change includes rearranging the film from one cut to the other. The bare film that its change counts from is only metastable, 0.09 J/m² over one that has left the phase, in r²SCAN+rVV10.", "r²SCAN+rVV10": -2.43}, {"member": "8 layers", "note": "A film that we count as having left this phase is 0.23 J/m² lower in r²SCAN+rVV10. Any faces with which it leaves its phase are passed over, so its faces needn't be those that it has at other thicknesses. It was cut through a plane of cations, which left at least one face grooved or stepped, with its outer plane only partly filled. Its layers here are equal groups of cations in order of their heights as cut, and one may span two planes. It lies on another cut of the crystal than the one that breaks the fewest bonds, on which it ended higher or left its phase. Like films may lie on either cut, and a difference between them can be mainly due to that. The bare film that its change counts from lies on another cut of the crystal, so that change includes rearranging the film from one cut to the other.", "r²SCAN+rVV10": -2.0}]}]}